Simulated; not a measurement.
{"formula": "MoS2", "space_group": "P6_3/mmc", "property": "point defect", "of": {"defect": "P on S's site"}, "method": {"name": "r²SCAN+rVV10 supercell at one k-point, searched from several starting structures in PBEsol, corrected for its size, and set against HSE06's band edges, with the energies of the states that are stable or nearly so from a larger supercell of 114 atoms", "program": "VASP 6.6.1, with our DFT code for the band edges and the permittivity, and pydefect 0.10.1 for the correction", "known_error": "Twenty-four acceptors' levels were 0.26 eV from measured ones on average, and mostly too deep; formation energies were 0.5 eV off for Schottky and Frenkel pairs, nearly all in halides, and a like calculation of neutral oxygen vacancies was 0.8 eV off; those tests had no larger supercell, with which 21 acceptors' error fell from 0.22 to 0.16 eV."}, "notes": ["Charges from +1 to −1 were calculated, in a supercell of 54 atoms whose images lie 9.5 Å apart. There, at one mean-value k-point, away from Γ, VASP relaxed eight defect structures with PBEsol, and then, with r²SCAN+rVV10, the best at each charge that the defect held. A relaxation stops, often at its first step in the second functional, once it is predicted to gain under 4 meV more in the first or 8 meV in the second, and that gain is counted. One that runs out of steps may have up to 50 meV left. The size correction (after Kumagai and Oba) uses a static permittivity of 5.8 to 14.8 by axis.", "Only the nearest neighbours are listed, so longer bonds may be left out."], "caution": "Some of these results are doubtful; see the notes after them.", "structure": {"cell": {"a": 3.173, "c": 12.435}, "sites": [["Mo", "2c", "1/3", "2/3", 0.25], ["S", "4f", "1/3", "2/3", 0.6249]], "relaxed_in": "r²SCAN+rVV10", "starting_structure": "a measured one from the Crystallography Open Database"}, "values": {"host_band_gap_eV": 1.47, "stable_charges": [0, -1], "transition_levels": [{"charges": "0/-1", "above_valence_band_eV": 0.09, "below_conduction_band_eV": 1.39, "kind": "shallow acceptor"}], "formation_energy_with_fermi_level_at_valence_band_top_eV": {"0": 1.3, "-1": 1.39}, "formation_energy_with_fermi_level_in_mid_gap_eV": 0.65, "growth_for_these_energies": {"favours_the_defect": "most", "chemical_potentials_from_elements_at_0_K_eV": {"P": -0.29, "S": -0.91}, "in_equilibrium_with": ["solid MoP₂ from the Materials Project"]}}, "ground_state": {"method": "r²SCAN+rVV10", "program": "our DFT code", "energy_above_hull_meV_per_atom": 0, "magnetic_order": "none"}, "notes_on_the_results": {"notes": ["Aligned by the mean electrostatic potential, HSE06's valence-band top lies 0.28 eV below r²SCAN+rVV10's, and its conduction-band bottom 0.18 eV above r²SCAN+rVV10's, whose gap is 1.02 eV with the supercell's settings. Unless it is said below, a deep level stays put while those edges move, so its depth changes by that edge's shift.", "With r²SCAN+rVV10, VASP also relaxed the states that are stable or nearly so in a larger supercell, of 114 atoms whose images lie 13.8 Å apart, and corrected them likewise. That changed their energies by +0.05 eV at +1, +0.02 eV at 0 and −0.04 eV at −1. The results include those changes, while the structures and any other state's energy are the first cell's. Counting from the valence-band top, the first cell alone gave (0/−1) shallow, about 0.086 eV from the valence-band top by a hydrogen-like model.", "The level (0/−1) is shallow: no deeper state of its hole was found by a search that began in PBEsol, and a hydrogen-like model with a calculated band mass of 0.74 free-electron masses binds it by roughly 0.086 eV.", "At a charge of −1, it has 3 Mo at 2.45 Å, where S had 3 Mo at 2.40 Å.", "With the Fermi level at the valence-band top, the formation energy is 1.64 eV at a charge of +1. By these runs that charge is never stable, and in a larger cell the defect may not keep it.", "With the Fermi level less than 0.08 eV below the conduction-band bottom its energy is below zero, so it would form until it had pushed the Fermi level back.", "The remaining notes are on the crystal's structure and ground state.", "At its size, the gap in r²SCAN+rVV10 is typically 20 to 40% too narrow, by our tests, and can be under half the real one."]}, "run_times": {"this_property": ["Our DFT code, r²SCAN single point, 2 runs (6 atoms): 4 s (98 k-points) and 9 s (432 k-points) on 4 vCPUs (Intel Xeon).", "Our DFT code, r²SCAN single point with band energies, 4 runs (6 atoms): from 7 s (98 k-points, bands at 8 k-points) to 11 s (98 k-points, bands at 79 k-points) on 4 vCPUs (Intel Xeon), summing to 34 s.", "Our DFT code, HSE06 single point with band energies (6 atoms, 243 k-points, bands at 4 k-points): 47 s on 16 vCPUs (Intel Xeon).", "Our DFT code, r²SCAN DFPT Γ-point phonons, permittivity and Born charges with their ground state (6 atoms, 243 k-points, 243-point k-mesh for the density and further k-points of its own for the field's response): 12 s on 16 vCPUs (Intel Xeon).", "pydefect, finite-size charge corrections, 10 runs: 2 to 3 s each on 4 vCPUs, summing to 24 s.", "Its runs, timed or not, include those on the perfect crystal, and any on an element, but not those behind its hull of competing phases."]}}